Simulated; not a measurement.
{"formula": "MnRh4In3", "space_group": "P4/mmm", "property": "relaxed structure and formation energy", "method": {"name": "r²SCAN", "program": "dft", "known_error": "On magnetic metals in our tests, it missed measured formation enthalpies by 0.08 eV per atom and volumes by 2% on average. Its competing phases and elements may have used one too. Put on one zero, their energies agreed within 0.13 meV per atom in nine of ten, but about one magnetic run in fifty ended in another state."}, "notes": ["A learned potential took the relaxation's first steps, and DFT finished it. No distortion of lower symmetry was looked for, except any that an order of spins or orbitals brings, so the crystal may be unstable against one.", "The hull is built from a list of measured and predicted phases of these elements, in the same method. Most of those were relaxed by a learned potential and then loosely by DFT, which in a few left the potential's cell as it was.", "In our tests the cohesive energies of 22 transition metals missed by 0.4 eV per atom on average, and a compound carries its elements' errors in proportion.", "The states at the Fermi level are averaged over about 0.1 eV.", "A label such as In1 counts that element's sites, in the structure's order.", "The formation energy is relative to antiferromagnetic δ-Mn (lower in r²SCAN than its usual form), fcc Rh and tetragonal In.", "Our list of phases has no other structure of this formula, so none was compared.", "r²SCAN can give a metal moments that are too large, or that the real one lacks, and can choose the wrong order."], "structure": {"cell": {"a": 4.474, "c": 6.338}, "sites": [["Mn", "1a", 0, 0, 0], ["Rh", "4i", 0, 0.5, 0.2471], ["In", "1b", 0, 0, 0.5], ["In", "1c", 0.5, 0.5, 0], ["In", "1d", 0.5, 0.5, 0.5]], "relaxed_in": "r²SCAN", "before_relaxation": {"source": "a calculated one from the Alexandria database", "space_group": "P4/mmm", "cell": {"a": 4.513, "c": 6.389}, "sites": [["Mn", "1a", 0, 0, 0], ["Rh", "4i", 0, 0.5, 0.2456], ["In", "1b", 0, 0, 0.5], ["In", "1c", 0.5, 0.5, 0], ["In", "1d", 0.5, 0.5, 0.5]]}}, "values": {"formation_energy_eV_per_atom": -0.536, "energy_above_hull_meV_per_atom": 0, "cohesive_energy_eV_per_atom": 4.56, "band_gap_eV": 0.0, "states_at_fermi_level_per_eV_per_atom": 0.19, "unenhanced_sommerfeld_coefficient_mJ_per_K2_per_mol_of_atoms": 0.44, "density_g_per_cm3": 10.62, "volume_Å3_per_atom": 15.86, "magnetic_order": "ferromagnetic", "kind_of_order_is_decided_in_this_method": true, "net_moment_μB_per_formula_unit": 4.72, "dimensions_of_bonding": 3, "is_polar": false, "nearest_neighbours_Å": {"Mn–Rh": 2.73, "Rh–In": 2.73}, "neighbours": {"Mn": "8 Rh at 2.73 Å and 6 In (4 at 3.16 and 2 at 3.17 Å)", "Rh": "2 Mn at 2.73 Å, 6 In (2 at 2.73 and 4 at 2.75 Å) and 6 Rh (1 at 3.13, 4 at 3.16 and 1 at 3.21 Å)", "In1": "8 Rh at 2.75 Å, 4 In at 3.16 Å and 2 Mn at 3.17 Å", "In2": "8 Rh at 2.73 Å, 4 Mn at 3.16 Å and 2 In at 3.17 Å", "In3": "8 Rh at 2.75 Å and 6 In (4 at 3.16 and 2 at 3.17 Å)"}, "lowest_mixture_of_other_formulas": [{"formula": "MnRh6In5", "space_group": "Cmmm", "share_of_atoms": 0.5, "formation_energy_eV_per_atom": -0.533, "structure_is_from": "Alexandria"}, {"formula": "MnRh3In2", "space_group": "P-3m1", "share_of_atoms": 0.5, "formation_energy_eV_per_atom": -0.541, "structure_is_by_analogy": true}], "energy_above_that_mixture_meV_per_atom": 0}, "notes_on_the_results": {"notes": ["The relaxed crystal is itself among the listed phases, one from Alexandria."]}, "run_times": {"relaxation_and_ground_state": ["The learned potential PET-OMat, first guess at the structure, which DFT may not use (8 atoms): 10 s on 4 vCPUs (AMD EPYC).", "r²SCAN single point, 8 runs (8 atoms, spin-polarised): from 10 s (64 k-points) to 39 s (720 k-points) on 4 vCPUs (AMD EPYC), summing to 2.9 min.", "r²SCAN single point, 9 runs (spin-polarised): from 9 s (16 atoms, 200 k-points, light settings) to 73 s (32 atoms, 216 k-points, light settings) on 16 vCPUs (AMD EPYC), summing to 3.8 min.", "r²SCAN relaxation (8 atoms, 294 k-points, spin-polarised, 6 steps): 11 s on 16 vCPUs (AMD EPYC).", "r²SCAN single point (32 atoms, 196 k-points, spin-polarised): 9.4 min on 32 vCPUs (Intel Xeon).", "r²SCAN single point (16 atoms, 384 k-points, spin-polarised): 76 s on 16 vCPUs (AMD EPYC).", "r²SCAN relaxation (16 atoms, 384 k-points, spin-polarised, 4 steps): 5.2 min on 16 vCPUs (AMD EPYC).", "r²SCAN single point with band energies (8 atoms, 784 k-points, bands at 186 k-points, spin-polarised): 14 s on 16 vCPUs (AMD EPYC).", "Together these used 8.1 vCPU-hours."]}}